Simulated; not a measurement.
{"formula": "Y2Cr4Si3C3", "space_group": "C2/c", "property": "plasma frequency and Fermi velocity", "method": {"name": "r²SCAN", "program": "The DFT code and BoltzTraP2 26.3.1", "known_error": "In our tests on 28 metals, its plasma frequencies missed the measured ones by 13% in the median and were mostly too high, most of all in the magnets Fe and FeSn, at 1.7 and 2.6 times the measured."}, "notes": ["BoltzTraP2 interpolated the bands from 12514 irreducible k-points. The sums over the Fermi surface are at 300 K, without spin–orbit coupling. The plasma frequency is Drude's, unscreened. All electrons are taken to have one mean free path λ, which isn't calculated. Correlations that make electrons heavier are left out.", "These are the figures of the magnetic order that is given, and can change much with that order.", "The remaining notes are on the crystal's structure and ground state.", "r²SCAN puts the magnetic metals Cr, Fe and Co too low in energy beside many of their compounds, so one that has been made can seem unstable, most of all where that element is among its competing phases.", "r²SCAN can give a metal moments that are too large, or that the real one lacks, and can choose the wrong order."], "caution": "Some of these results are doubtful; see the notes after them.", "values": {"plasma_frequency_eV": 1.36, "rms_fermi_velocity_1e5_m_per_s": 2.32, "resistivity_times_mean_free_path_1e-16_ohm_m2": 69.0, "lowest_plasma_frequency_eV": 0.92, "highest_plasma_frequency_eV": 1.66, "resistivity_times_mean_free_path_along_best_axis_1e-16_ohm_m2": 49.9, "resistivity_times_mean_free_path_along_worst_axis_1e-16_ohm_m2": 124}, "structure": {"cell": {"a": 9.133, "b": 5.281, "c": 13.177, "beta": 103.22}, "sites": [["Y", "8f", 0.0397, 0.0795, 0.8802], ["Cr", "8f", 0.1092, 0.4061, 0.079], ["Cr", "8f", 0.2289, 0.4224, 0.4212], ["Si", "4e", 0, 0.426, 0.25], ["Si", "8f", 0.2467, 0.1637, 0.2502], ["C", "4c", 0.25, 0.25, 0], ["C", "8f", 0.0903, 0.2702, 0.5001]], "relaxed_in": "r²SCAN", "starting_structure": "a calculated one from the Open Quantum Materials Database"}, "ground_state": {"method": "r²SCAN", "program": "dft", "energy_above_hull_meV_per_atom": 64, "magnetic_order": "antiferromagnetic"}, "notes_on_the_results": {"notes": ["The plasma frequency is 1.66 eV at 2° from the normal to the bc plane, 1.38 along b and 0.92 at 2° from c, with a root mean square of 1.36. On their own k-mesh, these sums have 0.17 states per eV and atom at the Fermi level.", "The resistivity times λ is 49.9 × 10⁻¹⁶ Ω m² at 3° from the normal to the bc plane, 65.1 along b and 124 at 3° from c, with a harmonic mean of 69.0.", "In this method it has few carriers, whose number rests on a slight overlap of the bands, so these figures are only rough."]}, "run_times": {"this_property": ["r²SCAN single point with band energies, 43 runs (24 atoms, 288 k-points, spin-polarised): from 2.2 min to 11 min (both of those: bands at 521 k-points) on 16 vCPUs, summing to 4.0 h.", "BoltzTraP2, band interpolation and Boltzmann transport, 4 runs (24 atoms, 14 bands): from 3 s (70 irreducible k-points) to 11 s (1,469 irreducible k-points) on 4 vCPUs (AMD EPYC), summing to 22 s.", "BoltzTraP2, band interpolation and Boltzmann transport, 2 runs (24 atoms, 14 bands): 2.4 min (4,221 irreducible k-points) and 8.0 min (12,514 irreducible k-points) on 32 vCPUs (AMD EPYC).", "Together these used 69 vCPU-hours."]}}